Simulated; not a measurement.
{"material": "amorphous SiO₂/largely crystalline HfO₂ with an oxide layer of Pm, at 3.6×10¹⁴ cations/cm²", "family": "thinner and thicker dipole layers between amorphous silica and largely crystalline hafnia", "design": {"dopant": "Pm", "codopant": null, "share": 50, "cations": 4}, "added_cations_1e14_per_cm2": {"Pm": 3.63}, "method": "Learned potentials made this structure. NEP89 quenched the two films, and PET-MAD relaxed them, and then, with every mass set to 25 u, melted the middle of the stack at 5000 K, held it at 3200 K for 4.5 ps, cooled it to 1400 K in 9 ps and then to 100 K, and relaxed it. r²SCAN in our DFT code at 500 eV (PAW, Γ point, dipole correction) then relaxed it for up to 12 steps, towards 0.12 eV/Å. Atoms tagged 0 stayed where the potentials put them, and those tagged 2 moved as one body. The undoped stacks' and crystalline oxides' values were calculated beforehand in our DFT code, with the same PAW files. A threshold shift is the vacuum step of a blank, which is the same stack with a layer of HfO₂, less this stack's. The learned potential is poor for open 4f shells, so it melted La in place of Pm, and only the DFT relaxation tells the two apart. There Pm is trivalent, with its 4f electrons held in the core, so their levels are left out of the gap. The blank's layer has as many cations as this one. What HSE06 adds to the blank is taken from a blank with eight. No cell was tested for whether bonds still join the silica to the hafnia.", "check_against_measurements": "At this dose the method failed its check. With La, Al and Y, mean shifts from the blank were 0.165 V off, where predicting no shift gives 0.166, though the three came out in the measured order. From the stack with no layer, which wasn't the check's zero, they were 0.05 V off. The measured values were interpolated or scaled from other doses, and the other elements and quantities are unchecked at this one. No measured shift was compared for Pm.", "limits": "There is no silicon channel, gate metal or fixed charge, and the layer was put at the interface by hand. The potentials have no explicit long-range electrostatics. PET-MAD's energies favour large dipoles more than r²SCAN's do, so it probably exaggerates differences between layers. The slab's free faces can set its gap. The melt's height is fixed by an assumed volume for each oxide, which the added thickness mostly repeats.", "note": "This is one small glass. Its step scatters from glass to glass by 0.6 to 1.2 V, depending on the layer, so only the mean of many is a prediction. A state's shares are as our DFT code divides it among the atoms, and another division would give other shares.", "caution": "Some of these results are doubtful; see the notes after them.", "zero_of_the_shifts": "The blank only adds HfO₂ to HfO₂, which should shift nothing, yet its vacuum step lies 0.21 ± 0.05 V from that of the stack with no layer, for an unknown cause. So the zero of these shifts is unsure by about that much, and those from the blank were mostly more negative than the measured ones.", "threshold_shift_of_all_cells_V": {"mean": -0.421, "standard_error": 0.082, "cells": 128, "mean_from_the_stack_with_no_layer": -0.207}, "r2SCAN": {"vacuum_step_hafnia_less_silica_eV": -0.564, "slab_gap_eV": 4.23, "highest_filled_state_shares": {"Si": 0.0, "O": 0.96, "Hf": 0.04, "Pm": 0.0}, "lowest_empty_state_shares": {"Si": 0.07, "O": 0.55, "Hf": 0.32, "Pm": 0.05}, "threshold_shift_V": -1.299, "largest_force_left_eV_per_angstrom": 0.101, "dopants": {"Pm": {"effective_coordination_number": 5.23, "oxygen_bond_angstrom": 2.38, "share_of_its_oxygens_on_Si": 0.44, "share_of_its_oxygens_on_Hf": 0.61}}, "Si_O_Si_bridges": 43, "oxygens_on_one_Si": 10, "O_O_bonds": 0}, "structure_from_the_learned_potentials": {"cell_angstrom": [10.5, 10.5, 28.0], "elements": "Si O Si O O O O O O Si O O O O Si Si O Si O Si O O O O Si O Si Si O O Si O O Si Si Si O O O Si O Si O O O Si Si Si Si O O O O O O O O O O O Si Si O O Si O O Si O O O O Hf O O O O O O O O O O O Hf Hf Hf O Hf O O O O O Hf Hf O O Hf O Hf O O O Hf O O O O Hf Hf O O Hf O O O O Hf Hf O O Hf Hf O O Hf O O Hf O O O Hf Hf O O O Hf O Hf O Hf O O O Pm O Pm O Pm Pm O O", "tags": "1110101011001010111000011000011000001001101011011110011011100010000111001111212221121112122211122121222212112221222121112112111221111221122122221111111111", "positions_angstrom": [[5.481, 1.629, 15.506], [0.021, 1.042, 10.446], [1.329, 8.404, 10.889], [9.895, 1.526, 6.24], [6.313, 3.341, 12.264], [2.95, 8.216, 5.517], [5.656, 0.778, 11.405], [3.954, 6.67, 8.942], [2.571, 8.604, 16.91], [0.214, 0.626, 12.008], [7.539, 0.433, 5.471], [5.524, 9.154, 5.442], [1.926, 4.349, 12.137], [8.316, 4.594, 7.883], [6.266, 9.762, 11.05], [4.426, 3.384, 8.765], [3.807, 2.326, 12.5], [7.241, 4.42, 9.09], [2.125, 2.474, 10.358], [0.412, 2.685, 6.782], [1.203, 8.597, 7.429], [1.874, 0.763, 8.407], [1.94, 2.366, 6.366], [8.149, 4.477, 15.131], [8.63, 5.73, 14.137], [10.326, 4.081, 6.217], [7.068, 9.426, 5.912], [8.041, 10.284, 8.512], [0.317, 2.795, 8.411], [5.232, 8.88, 10.123], [2.35, 2.804, 11.916], [9.375, 7.399, 7.463], [2.1, 6.208, 7.012], [9.219, 7.242, 5.845], [4.06, 9.236, 6.172], [2.875, 1.327, 7.217], [9.576, 0.643, 16.739], [3.12, 4.274, 8.437], [8.546, 5.795, 5.52], [7.424, 4.3, 11.486], [6.936, 1.363, 14.833], [1.636, 7.568, 6.239], [6.437, 8.952, 12.403], [5.764, 4.244, 8.412], [7.896, 3.341, 10.201], [5.221, 2.304, 11.626], [8.265, 1.59, 6.348], [4.06, 8.287, 9.209], [2.331, 5.812, 11.421], [4.696, 2.983, 10.278], [7.564, 10.077, 10.048], [0.289, 7.352, 5.312], [3.415, 0.221, 6.173], [6.963, 5.47, 10.383], [2.683, 8.687, 10.038], [9.588, 9.929, 8.176], [8.332, 4.966, 12.634], [5.127, 3.167, 15.815], [9.504, 0.767, 12.987], [7.849, 1.303, 7.927], [10.303, 8.498, 8.226], [2.657, 5.803, 8.486], [1.758, 5.808, 9.854], [7.112, 9.356, 7.544], [8.732, 4.411, 6.339], [4.313, 8.902, 7.723], [8.168, 8.371, 5.311], [1.038, 1.75, 9.399], [1.085, 9.698, 11.94], [0.112, 8.228, 9.818], [4.19, 2.051, 7.863], [7.878, 3.098, 5.846], [4.194, 9.795, 17.439], [0.791, 3.102, 18.921], [9.695, 3.29, 16.918], [7.78, 0.739, 19.06], [0.758, 4.22, 22.688], [7.774, 8.272, 18.141], [4.26, 4.22, 22.688], [0.76, 9.469, 22.689], [9.512, 1.811, 20.679], [2.413, 3.521, 16.943], [7.75, 5.897, 19.006], [7.76, 9.468, 22.688], [2.747, 10.448, 13.861], [0.734, 4.542, 17.548], [5.964, 7.19, 18.415], [4.261, 9.468, 22.688], [2.49, 7.265, 18.554], [6.011, 9.786, 20.869], [6.008, 1.813, 20.679], [9.511, 9.785, 20.868], [2.56, 0.647, 17.212], [6.074, 5.656, 17.008], [7.897, 4.77, 17.178], [2.509, 8.318, 22.259], [4.257, 7.028, 22.626], [5.69, 0.792, 16.947], [9.511, 3.069, 22.261], [3.906, 5.93, 15.065], [4.26, 5.653, 21.158], [7.762, 4.219, 22.689], [7.762, 7.027, 22.629], [4.262, 1.779, 22.635], [9.554, 7.362, 18.505], [2.51, 4.538, 20.87], [4.256, 0.735, 14.858], [0.795, 5.902, 19.089], [9.511, 4.533, 20.866], [6.01, 3.068, 22.262], [9.511, 8.318, 22.26], [7.622, 6.985, 14.425], [0.76, 7.027, 22.632], [4.262, 0.406, 21.163], [2.504, 7.064, 20.675], [2.103, 6.024, 16.929], [0.761, 1.778, 22.634], [3.37, 8.649, 13.705], [4.112, 4.784, 16.696], [0.802, 9.91, 17.188], [2.512, 1.816, 20.68], [4.298, 0.616, 19.08], [9.486, 1.828, 18.482], [2.51, 3.07, 22.263], [0.774, 8.469, 18.751], [1.321, 10.019, 15.029], [2.634, 2.146, 18.535], [6.012, 4.536, 20.87], [6.011, 7.062, 20.677], [6.007, 1.913, 18.651], [4.15, 5.911, 18.714], [7.553, 3.117, 18.202], [4.425, 3.155, 18.495], [7.762, 0.403, 21.161], [0.76, 5.655, 21.159], [9.975, 8.421, 16.586], [4.268, 8.43, 18.891], [7.76, 1.777, 22.631], [0.762, 0.406, 21.162], [5.63, 8.488, 16.707], [7.762, 5.653, 21.159], [9.514, 7.061, 20.677], [6.01, 8.318, 22.258], [2.511, 9.79, 20.871], [10.204, 6.048, 14.287], [1.433, 7.133, 11.935], [1.648, 7.224, 14.912], [0.59, 0.583, 18.936], [7.826, 9.075, 15.955], [9.602, 5.857, 17.163], [9.014, 2.172, 14.835], [5.23, 7.129, 13.391], [1.442, 1.625, 12.701], [3.845, 6.101, 11.795]]}, "structure_after_r2SCAN": {"cell_angstrom": [10.5, 10.5, 28.0], "elements": "Si O Si O O O O O O Si O O O O Si Si O Si O Si O O O O Si O Si Si O O Si O O Si Si Si O O O Si O Si O O O Si Si Si Si O O O O O O O O O O O Si Si O O Si O O Si O O O O Hf O O O O O O O O O O O Hf Hf Hf O Hf O O O O O Hf Hf O O Hf O Hf O O O Hf O O O O Hf Hf O O Hf O O O O Hf Hf O O Hf Hf O O Hf O O Hf O O O Hf Hf O O O Hf O Hf O Hf O O O Pm O Pm O Pm Pm O O", "tags": "1110101011001010111000011000011000001001101011011110011011100010000111001111212221121112122211122121222212112221222121112112111221111221122122221111111111", "positions_angstrom": [[5.191, 1.309, 15.106], [-0.02, 1.031, 10.346], [1.31, 8.34, 10.833], [9.895, 1.526, 6.24], [6.326, 3.291, 12.223], [2.95, 8.216, 5.517], [5.611, 0.743, 11.397], [3.954, 6.67, 8.942], [2.187, 8.263, 16.434], [0.159, 0.615, 11.887], [7.539, 0.433, 5.471], [5.524, 9.154, 5.442], [1.841, 4.326, 12.115], [8.316, 4.594, 7.883], [6.251, 9.729, 11.081], [4.426, 3.384, 8.765], [3.786, 2.4, 12.483], [7.234, 4.39, 9.055], [2.12, 2.466, 10.355], [0.412, 2.685, 6.782], [1.203, 8.597, 7.429], [1.874, 0.763, 8.407], [1.94, 2.366, 6.366], [7.835, 4.243, 14.732], [8.515, 5.541, 13.935], [10.326, 4.081, 6.217], [7.068, 9.426, 5.912], [8.041, 10.284, 8.512], [0.317, 2.795, 8.411], [5.226, 8.874, 10.118], [2.31, 2.783, 11.925], [9.375, 7.399, 7.463], [2.1, 6.208, 7.012], [9.219, 7.242, 5.845], [4.06, 9.236, 6.172], [2.875, 1.327, 7.217], [9.131, 0.338, 16.21], [3.12, 4.274, 8.437], [8.546, 5.795, 5.52], [7.411, 4.215, 11.388], [6.601, 1.042, 14.37], [1.636, 7.568, 6.239], [6.386, 8.897, 12.431], [5.764, 4.244, 8.412], [7.844, 3.253, 10.11], [5.189, 2.272, 11.617], [8.265, 1.59, 6.348], [4.067, 8.279, 9.208], [2.293, 5.756, 11.381], [4.702, 2.951, 10.257], [7.548, 10.054, 10.049], [0.289, 7.352, 5.312], [3.415, 0.221, 6.173], [6.963, 5.422, 10.335], [2.667, 8.652, 10.016], [9.588, 9.929, 8.176], [8.458, 4.843, 12.403], [4.895, 2.839, 15.505], [9.397, 0.688, 12.791], [7.849, 1.303, 7.927], [10.303, 8.498, 8.226], [2.657, 5.803, 8.486], [1.721, 5.798, 9.819], [7.112, 9.356, 7.544], [8.732, 4.411, 6.339], [4.313, 8.902, 7.723], [8.168, 8.371, 5.311], [1.048, 1.759, 9.382], [1.071, 9.688, 11.819], [0.078, 8.183, 9.8], [4.19, 2.051, 7.863], [7.878, 3.098, 5.846], [3.835, 9.479, 16.886], [0.392, 2.806, 18.407], [9.283, 2.97, 16.449], [7.378, 0.427, 18.549], [0.351, 3.898, 22.165], [7.328, 8.007, 17.67], [3.852, 3.899, 22.165], [0.352, 9.148, 22.166], [9.104, 1.489, 20.156], [2.016, 3.174, 16.418], [7.32, 5.622, 18.511], [7.352, 9.147, 22.165], [2.398, 10.115, 13.624], [0.336, 4.236, 17.035], [5.598, 6.899, 17.902], [3.853, 9.147, 22.165], [2.101, 6.95, 18.074], [5.603, 9.464, 20.346], [5.601, 1.491, 20.156], [9.103, 9.464, 20.345], [2.166, 0.308, 16.655], [5.678, 5.359, 16.529], [7.473, 4.462, 16.755], [2.101, 7.997, 21.736], [3.849, 6.707, 22.103], [5.433, 0.408, 16.498], [9.103, 2.748, 21.738], [3.601, 5.648, 14.695], [3.853, 5.332, 20.635], [7.354, 3.898, 22.166], [7.355, 6.706, 22.106], [3.854, 1.457, 22.113], [9.135, 7.077, 18.009], [2.102, 4.216, 20.347], [3.929, 0.467, 14.518], [0.409, 5.595, 18.574], [9.103, 4.212, 20.343], [5.603, 2.747, 21.739], [9.103, 7.996, 21.737], [7.48, 6.79, 14.183], [0.352, 6.706, 22.11], [3.854, 0.085, 20.64], [2.097, 6.743, 20.152], [1.772, 5.673, 16.485], [0.353, 1.457, 22.111], [3.204, 8.401, 13.507], [3.72, 4.456, 16.327], [0.386, 9.567, 16.707], [2.104, 1.495, 20.158], [3.891, 0.296, 18.535], [9.062, 1.514, 17.986], [2.102, 2.749, 21.74], [0.4, 8.158, 18.272], [0.896, 9.527, 14.61], [2.2, 1.801, 18.006], [5.604, 4.215, 20.348], [5.603, 6.74, 20.154], [5.593, 1.622, 18.152], [3.763, 5.579, 18.245], [7.168, 2.819, 17.794], [3.982, 2.844, 18.028], [7.354, 0.082, 20.638], [0.352, 5.334, 20.636], [9.5, 8.141, 16.203], [3.926, 8.114, 18.33], [7.352, 1.456, 22.108], [0.354, 0.084, 20.639], [5.241, 8.167, 16.036], [7.355, 5.331, 20.636], [9.106, 6.74, 20.154], [5.602, 7.997, 21.736], [2.104, 9.468, 20.348], [10.079, 5.776, 14.197], [1.365, 7.075, 11.893], [1.534, 6.915, 14.547], [0.206, 0.292, 18.402], [7.472, 8.919, 15.542], [9.173, 5.528, 16.753], [8.583, 1.958, 14.476], [5.056, 7.019, 13.442], [1.37, 1.574, 12.629], [3.803, 6.058, 11.731]]}, "notes_on_the_results": {"known_limit": "Where our DFT code holds a lanthanide's 4f shell in the core, it uses pslibrary's PAW files with an added f projector. That projector was set by agreement with VASP, so a repeat in VASP isn't wholly independent. "}, "run_times": ["melt and quench of 2 cells with the learned potential PET-MAD, 64 runs (154 atoms): 2,827 to 5,290 s each on 4 vCPUs (AMD EPYC).", "r²SCAN relaxation in our DFT code, 128 runs (154 atoms): 116 to 854 s each on 16 vCPUs (AMD EPYC, Intel Xeon).", "HSE06 single point in our DFT code, 4 runs (154 atoms): 492 to 603 s each on 16 vCPUs (AMD EPYC)."]}